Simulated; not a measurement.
{"formula": "Ba5Ga2Al3Sn", "space_group": "P-6m2", "property": "electric field gradients and quadrupole couplings", "method": {"name": "r²SCAN", "program": "dft", "known_error": "In our tests on 74 crystals, 83 quadrupole couplings of various elements lay typically 10% from the measured ones, and within 25% four times in five, though small ones can be far off."}, "notes": ["The gradients are for atoms at rest. Vzz is the tensor's principal value of largest size. A coupling is the size of eQVzz/h, for the isotope's tabulated quadrupole moment Q (Stone, IAEA, INDC(NDS)-0833, 2021). A site's number counts its element's sites in the structure's order.", "Spin–orbit coupling is left out, which can move the gradients at and beside Sn. In our tests it moved some heavy elements' by next to nothing, and Bi's in Bi₂Se₃ by over half."], "caution": "Some of these results are doubtful; see the notes after them.", "values": {"sites": {"Ba1": {"Vzz_1e21_V_per_m2": -1.87, "asymmetry": 0.0, "isotope": "137Ba", "quadrupole_coupling_size_MHz": 10.7, "highest_NQR_line_MHz": 5.34}, "Ba2": {"Vzz_1e21_V_per_m2": null}, "Ba3": {"Vzz_1e21_V_per_m2": -5.16, "asymmetry": 0.0, "isotope": "137Ba", "quadrupole_coupling_size_MHz": 29.5, "highest_NQR_line_MHz": 14.7}, "Ga": {"Vzz_1e21_V_per_m2": -2.39, "asymmetry": 0.0, "isotope": "69Ga", "quadrupole_coupling_size_MHz": 9.88, "highest_NQR_line_MHz": 4.94}, "Al": {"Vzz_1e21_V_per_m2": -1.1, "asymmetry": 0.58, "Vzz_axis": "along c", "isotope": "27Al", "quadrupole_coupling_size_MHz": 3.91, "highest_NQR_line_MHz": 1.11}, "Sn": {"Vzz_1e21_V_per_m2": 1.72, "asymmetry": 0.0}}}, "structure": {"cell": {"a": 5.99, "c": 11.192}, "sites": [["Ba", "1a", 0, 0, 0], ["Ba", "2h", "1/3", "2/3", 0.3261], ["Ba", "2i", "2/3", "1/3", 0.2014], ["Ga", "2g", 0, 0, 0.3227], ["Al", "3k", 0.8257, 0.1743, 0.5], ["Sn", "1c", "1/3", "2/3", 0]], "relaxed_in": "r²SCAN", "starting_structure": "a calculated one from the Open Quantum Materials Database"}, "ground_state": {"method": "r²SCAN", "program": "dft", "energy_above_hull_meV_per_atom": 0, "magnetic_order": "none"}, "notes_on_the_results": {"notes": ["In 10²¹ V/m², Vzz comes out as +0.03 (asymmetry 0.00) at Ba2. That isn't given as a value, since it changes much with the k-points.", "By Löwdin's projections, Al's p orbital along the axis of Vzz holds 0.74 electrons, and the two across it 0.68 each on average. These counts move charge from anions to cations, so they compare only between sites with like neighbours, and to about 0.03 electron. In our tests an imbalance of under 0.2 electron followed the gradient poorly.", "At Ba1, Ba3, Ga and Sn, a coarser mesh of k-points may change the gradient by up to a quarter, or by 0.04 × 10²¹ V/m² where it is small."]}, "run_times": {"this_property": ["r²SCAN single point with electric field gradients (11 atoms, 726 k-points): 13 s on 16 vCPUs (AMD EPYC).", "r²SCAN single point with electric field gradients (11 atoms, 405 k-points): 30 s on 4 vCPUs (AMD EPYC).", "r²SCAN single point (11 atoms, 405 k-points): 38 s on 4 vCPUs (AMD EPYC).", "Together these used 8.0 vCPU-minutes."]}}